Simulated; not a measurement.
{"formula": "CeIrSn", "space_group": "P-62m", "property": "relaxed structure and formation energy", "method": {"name": "r²SCAN", "program": "dft", "known_error": "On alloys and other crystals with few anions or none in our tests, it missed measured formation enthalpies by 0.05 eV per atom and volumes by 1.5% on average."}, "notes": ["A learned potential took the relaxation's first steps, and DFT finished it. No distortion of lower symmetry was looked for, except any that an order of spins or orbitals brings, so the crystal may be unstable against one.", "The values with spin–orbit coupling rest on a further run, with no atom moved and the spins started along c. All the others leave it out.", "The hull is built from a list of measured and predicted phases of these elements, in the same method. Most of those were relaxed by a learned potential and then loosely by DFT, which in a few left the potential's cell as it was.", "In our tests the cohesive energies of 22 transition metals missed by 0.4 eV per atom on average, and a compound carries its elements' errors in proportion.", "The states at the Fermi level are averaged over about 0.1 eV.", "A label such as Ir1 counts that element's sites, in the structure's order.", "The formation energy is relative to fcc Ce, fcc Ir and grey Sn.", "r²SCAN leaves the 4f electron of trivalent Ce at the Fermi level, which can make an insulator a metal. A partly filled 4f shell has several states in r²SCAN, and a calculation can end in one that is up to 0.1 eV per atom above the lowest. r²SCAN puts grey tin, the reference for Sn, about 0.1 eV per atom too far below white tin, the metal (against the real difference in Mehl et al., arXiv:2010.07168). So a metal's formation energy can be about 0.1 eV too high for each Sn atom, as our fit to measured intermetallics also finds, with a wide scatter. That changes its energy above the hull only where elemental Sn is a competing phase.", "r²SCAN can give a metal moments that are too large, or that the real one lacks, and can choose the wrong order.", "The moment on Ce is the spin alone, without the orbital moment, which opposes the spin and is usually larger."], "caution": "Some of these results are doubtful; see the notes after them.", "structure": {"cell": {"a": 7.466, "c": 4.075}, "sites": [["Ce", "3f", 0.414, 0, 0], ["Ir", "1a", 0, 0, 0], ["Ir", "2d", "1/3", "2/3", 0.5], ["Sn", "3g", 0.7483, 0, 0.5]], "relaxed_in": "r²SCAN", "before_relaxation": {"source": "a calculated one from the Materials Project", "space_group": "P-62m", "cell": {"a": 7.467, "c": 4.075}, "sites": [["Ce", "3f", 0.4125, 0, 0], ["Ir", "1a", 0, 0, 0], ["Ir", "2d", "1/3", "2/3", 0.5], ["Sn", "3g", 0.7475, 0, 0.5]]}}, "values": {"formation_energy_eV_per_atom": -0.905, "energy_above_hull_meV_per_atom": 0, "cohesive_energy_eV_per_atom": 5.69, "band_gap_eV": 0.0, "states_at_fermi_level_per_eV_per_atom": 0.76, "unenhanced_sommerfeld_coefficient_mJ_per_K2_per_mol_of_atoms": 1.79, "density_g_per_cm3": 11.42, "volume_Å3_per_atom": 21.86, "magnetic_order": "antiferromagnetic", "kind_of_order_is_decided_in_this_method": false, "net_moment_μB_per_formula_unit": 0.0, "formation_energy_with_spin_orbit_eV_per_atom": -0.901, "band_gap_with_spin_orbit_eV": 0.0, "states_at_fermi_level_with_spin_orbit_per_eV_per_atom": 0.8, "dimensions_of_bonding": 3, "is_polar": false, "nearest_neighbours_Å": {"Ir–Sn": 2.77, "Ce–Ir": 3.03}, "neighbours": {"Ce": "5 Ir (4 at 3.03 and 1 at 3.09 Å), 6 Sn (2 at 3.22 and 4 at 3.38 Å) and 4 Ce at 3.90 Å", "Ir1": "6 Sn at 2.77 Å and 3 Ce at 3.09 Å", "Ir2": "3 Sn at 2.84 Å and 6 Ce at 3.03 Å", "Sn": "4 Ir (2 at 2.77 and 2 at 2.84 Å), 6 Ce (2 at 3.22 and 4 at 3.38 Å) and 2 Sn at 3.25 Å"}, "lowest_mixture_of_other_formulas": [{"formula": "Ce2Ir2Sn", "space_group": "P4/mbm", "share_of_atoms": 0.556, "formation_energy_eV_per_atom": -0.849, "structure_is_by_analogy": true}, {"formula": "CeIrSn2", "space_group": "Cmcm", "share_of_atoms": 0.444, "formation_energy_eV_per_atom": -0.727, "structure_is_by_analogy": true}], "energy_above_that_mixture_meV_per_atom": -110}, "measured": ["The measured Sommerfeld coefficient is 80 mJ/K² per mole of formula units, as C/T, which magnetic correlations raise, at about 2 K, from the heat capacity (quoted by Shimura et al., arXiv:2010.03503, 2020).", "Measured: Sommerfeld coefficient 26.7 mJ/(K² mol of atoms) (as C/T, which magnetic correlations raise, at about 2 K, from the heat capacity)."], "notes_on_the_results": {"notes": ["Learned potentials relaxed some other structures of this formula and put them higher, and DFT didn't calculate them, so one may still be lower. The nearest are in space groups Pnma and F-43m, and are estimated to lie about 40 and 130 meV per atom higher.", "The relaxed crystal is itself among the listed phases, one from the Materials Project, and the Materials Project or the COD lists a sample in its space group.", "The magnetic order is undecided, since the states that were compared may fill their orbitals differently.", "In its magnetic order, a distortion shifts atoms by up to 0.06 Å, which is averaged out in the structure that is given."]}, "run_times": {"relaxation_and_ground_state": ["r²SCAN single point, 7 runs (9 atoms): from 45 s (270 k-points, light settings) to 6.2 min (576 k-points, spin-polarised) on 4 vCPUs (AMD EPYC), summing to 22 min.", "r²SCAN single point, 6 runs (18 atoms, spin-polarised): from 71 s (135 k-points, light settings) to 5.8 min (288 k-points) on 16 vCPUs, summing to 18 min.", "r²SCAN relaxation, 2 runs (spin-polarised): 1.7 min (9 atoms, 225 k-points, 5 steps) and 13 min (18 atoms, 135 k-points, 6 steps) on 16 vCPUs (AMD EPYC).", "r²SCAN single point with band energies (18 atoms, 288 k-points, bands at 142 k-points, spin-polarised): 9.3 min on 16 vCPUs (AMD EPYC).", "r²SCAN single point with density of states (18 atoms, 48 k-points, 384-point k-mesh for the density of states, spin-polarised): 1.9 min on 16 vCPUs (AMD EPYC).", "r²SCAN+SOC single point with density of states (18 atoms, 48 k-points, 384-point k-mesh for the density of states): 18 min on 16 vCPUs (AMD EPYC).", "Together these used 18 vCPU-hours."]}}